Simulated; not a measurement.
{"formula": "CaLa2SbN", "space_group": "P4/mmm", "property": "Mössbauer parameters", "of": {"nucleus": "121Sb"}, "method": {"name": "r²SCAN+rVV10", "program": "dft", "known_error": "In our tests its isomer shifts missed 16 measured ones by 0.5 mm/s on average, and its quadrupole couplings missed 83 measured ones of various elements, three of them Sb's, by 10% in the median."}, "notes": ["The parameters are for atoms at rest. Velocities are for the γ ray of 37.13 keV. The coupling is eQVzz, for the ground level's tabulated quadrupole moment Q of −543 mb (Stone, IAEA, INDC(NDS)-0833, 2021).", "The isomer shift is against InSb, from the density at the nucleus by a straight line that is fitted to the measured shifts of 16 sites. In our tests that line put InSb itself at +0.47 mm/s, and not at zero. How well it ranks similar crystals hasn't been tested.", "Spin–orbit coupling is left out, which can move the gradients at and beside Sb. In our tests it moved some heavy elements' by next to nothing, and Bi's in Bi₂Se₃ by over half."], "values": {"sites": {"Sb": {"isomer_shift_mm_per_s": 1.64, "quadrupole_coupling_mm_per_s": 2.83, "Vzz_1e21_V_per_m2": -6.45, "asymmetry": 0, "Vzz_axis": "along c"}}}, "structure": {"cell": {"a": 5.048, "c": 4.889}, "sites": [["Ca", "1a", 0, 0, 0], ["La", "2e", 0, 0.5, 0.5], ["Sb", "1c", 0.5, 0.5, 0], ["N", "1b", 0, 0, 0.5]], "relaxed_in": "r²SCAN+rVV10", "starting_structure": "a calculated one from the Alexandria database"}, "ground_state": {"method": "r²SCAN+rVV10", "program": "dft", "energy_above_hull_meV_per_atom": 70, "magnetic_order": "none"}, "notes_on_the_results": {"notes": ["By Löwdin's projections, Sb's valence shell holds 1.53 s and 3.84 p electrons, of which the p orbital along the axis of Vzz holds 1.27 electrons, and the two across it 1.29 each on average. These counts move charge from anions to cations, so they compare only between sites with like neighbours, and to about 0.03 electron. In our tests an imbalance of under 0.2 electron followed the gradient poorly. In a few test crystals an s electron was worth about −19 mm/s of shift, and a p electron +1."]}, "run_times": {"this_property": ["r²SCAN+rVV10 single point with electric field gradients (5 atoms, 3,168 k-points): 9 s on 16 vCPUs (AMD EPYC).", "r²SCAN+rVV10 single point with electric field gradients (5 atoms, 1,458 k-points): 13 s on 4 vCPUs (AMD EPYC).", "r²SCAN+rVV10 single point (5 atoms, 686 k-points): 14 s on 4 vCPUs (AMD EPYC).", "Together these used 4.2 vCPU-minutes."]}}